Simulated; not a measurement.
{"formula": "CuRhTeO6", "space_group": "P-31c", "property": "magnetic ground state among collinear orders", "method": {"name": "r²SCAN", "program": "dft", "known_error": "On oxides and halides that come out as metals without a U in our tests, it told rightly whether a magnet has a net moment or is an antiferromagnet in 25 of 44, and gave moments to 32 of 38 that have no magnetic order. Its competing phases and elements may have used one too. Put on one zero, their energies agreed within 0.13 meV per atom in nine of ten, but about one magnetic run in fifty ended in another state."}, "notes": ["The moments are spins alone, and a site's is that within a sphere whose radius is about 0.4 of its atom's shortest bond. That holds only a third to three quarters of a 4d or 5d ion's spin.", "The values with spin–orbit coupling rest on a further run, with no atom moved and the spins started along c. All the others leave it out.", "r²SCAN binds monovalent Cu in oxides too weakly against divalent Cu and the metal, by about 0.1 eV for each Cu atom in our test against measurement. So it makes Cu₂O unstable against CuO and Cu, though the real one is stable.", "Without a U, r²SCAN can turn an insulating oxide or halide with moments into a metal.", "The magnetic orders were compared without spin–orbit coupling, which is strong on Rh, and can change which is lowest.", "r²SCAN can give a metal moments that are too large, or that the real one lacks, and can choose the wrong order."], "caution": "Some of these results are doubtful; see the notes after them.", "values": {"magnetic_order": "ferromagnetic", "kind_of_order_is_decided_in_this_method": false, "net_moment_μB_per_formula_unit": 2.0, "magnetisation_T": 0.24, "site_moments_μB": {"Cu": 0.77, "Rh": 0.42, "O": 0.12}, "spin_polarisation_at_fermi_level_percent": -100, "whole_band_gap_of_the_insulating_spin_eV": 2.47, "with_spin_orbit": {"sizes_of_spin_moments_μB": {"Cu": 0.77, "Rh": 0.42}, "net_spin_moment_μB_per_formula_unit": 1.99}, "without_it_on_the_same_k_points": {"sizes_of_spin_moments_μB": {"Cu": 0.77, "Rh": 0.42}, "net_spin_moment_μB_per_formula_unit": 2.0}, "list_of_orders": [{"order": "parallel spins", "energy_meV_per_magnetic_atom": 0}, {"order": "spins opposed in 1/6 of the Cu–Rh pairs at 3.66 Å, none of the Cu–Cu pairs at 4.37 Å and 1/3 at 5.08 Å", "energy_meV_per_magnetic_atom": 17.2}, {"order": "spins opposed in 1/3 of the Cu–Rh pairs at 3.66 Å, none of the Cu–Cu pairs at 4.37 Å and 2/3 at 5.08 Å (0.2 μB on Rh)", "energy_meV_per_magnetic_atom": 31}]}, "structure": {"cell": {"a": 5.083, "c": 8.734}, "sites": [["Cu", "2b", 0, 0, 0], ["Rh", "2c", "1/3", "2/3", 0.25], ["Te", "2d", "2/3", "1/3", 0.25], ["O", "12i", 0.006, 0.351, 0.6291]], "relaxed_in": "r²SCAN", "starting_structure": "a calculated one from the Alexandria database"}, "ground_state": {"method": "r²SCAN", "program": "dft", "energy_above_hull_meV_per_atom": 75}, "notes_on_the_results": {"notes": ["By their coarse meshes of k-points, the list's energies can be several meV off.", "The polarisation is averaged over about 0.1 eV, and is negative since it favours the minority spin.", "The magnetic order is undecided, since the lowest states are too close to rank with confidence. One of them has opposed spins and no net moment, and the values are for another.", "This is the lowest state found from 11 collinear starts. The list's distances and energies, per Cu or Rh atom, are from rougher runs with fewer k-points, on the structure relaxed from parallel spins. With the two compared states relaxed and with the full k-points, the best other state lies 2.0 meV per Cu or Rh atom higher. The list leaves out further states, from +32 up.", "The best other state, which lay at +17.2 meV per Cu or Rh atom in the rougher runs, has relaxed into a structure that differs from the ground state's by a strain of up to 1.0% and shifts of up to 0.14 Å. A start with parallel spins that is relaxed from there reaches no clearly lower form.", "The Cu and Rh ions lie on a symmetry axis and, by a rough count from the net moment, may have their d level partly filled, and no run started from a Jahn–Teller distortion that alternates from ion to ion. So r²SCAN could have missed a gap that needs such a distortion, or an order of the orbitals or charges.", "It is a half-metal, with its gap in the majority spin."]}}